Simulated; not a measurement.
{"material": "amorphous SiO₂/largely crystalline HfO₂ with an oxide layer of 75% Sr and 25% V", "family": "dipole layers between amorphous silica and largely crystalline hafnia", "design": {"dopant": "V", "codopant": "Sr", "share": 75}, "added_cations_1e14_per_cm2": {"Sr": 5.44, "V": 1.81}, "method": "Learned potentials made this structure. NEP89 quenched the two films, and PET-MAD relaxed them, and then, with every mass set to 25 u, melted the middle of the stack at 5000 K, held it at 3200 K for 4.5 ps, cooled it to 1400 K in 9 ps and then to 100 K, and relaxed it. r²SCAN at 500 eV (PAW, Γ point, dipole correction) then relaxed it for up to 12 steps, towards 0.12 eV/Å. Atoms tagged 0 stayed where the potentials put them, and those tagged 2 moved as one body. The undoped stacks' and crystalline oxides' values were calculated beforehand in the DFT code, with the same PAW files. A threshold shift is the vacuum step of a blank, which is the same stack with a layer of HfO₂, less this stack's.", "check_against_measurements": "This method missed its check: for six elements, differences between mean shifts were 0.32 V off, where 0.25 was allowed and predicting no change gives 0.44. That supports a large change's direction, and not its size. The other quantities are unchecked. Measured with Sr alone, in other stacks: the most negative of five caps of unknown dose (Kirsch et al., Applied Physics Letters, 2008), whose shifts were 0.25 to 0.6 V in size (Sivasubramani et al., VLSI Symposium 2007). No measured shift was compared for V.", "limits": "There is no silicon channel, gate metal or fixed charge, and the layer was put at the interface by hand. The potentials have no explicit long-range electrostatics. PET-MAD's energies favour large dipoles more than r²SCAN's do, so it probably exaggerates differences between layers. The slab's free faces can set its gap. The melt's height is fixed by an assumed volume for each oxide, which the added thickness mostly repeats.", "note": "This is one small glass. Its step scatters from glass to glass by 0.6 to 1.2 V, depending on the layer, so only the mean of many is a prediction. A state's shares are as the DFT code divides it among the atoms, and another division would give other shares.", "zero_of_the_shifts": "The blank only adds HfO₂ to HfO₂, which should shift nothing, yet its vacuum step lies 0.26 ± 0.05 V from that of the stack with no layer, for an unknown cause. So the zero of these shifts is unsure by about that much, and those from the blank were mostly more negative than the measured ones.", "threshold_shift_of_all_cells_V": {"mean": -0.966, "standard_error": 0.083, "cells": 128, "mean_from_the_stack_with_no_layer": -0.702}, "r2SCAN": {"vacuum_step_hafnia_less_silica_eV": -0.011, "slab_gap_eV": 2.618, "highest_filled_state_shares": {"O": 0.94, "Si": 0.0, "Hf": 0.06, "Sr": 0.0, "V": 0.0}, "lowest_empty_state_shares": {"O": 0.29, "Si": 0.0, "Hf": 0.01, "Sr": 0.02, "V": 0.68}, "threshold_shift_V": -1.016, "largest_force_left_eV_per_angstrom": 0.068, "dopants": {"Sr": {"effective_coordination_number": 5.22, "oxygen_bond_angstrom": 2.545, "share_of_its_oxygens_on_Si": 0.48, "share_of_its_oxygens_on_Hf": 0.38}, "V": {"effective_coordination_number": 3.9, "oxygen_bond_angstrom": 1.716, "share_of_its_oxygens_on_Si": 0.0, "share_of_its_oxygens_on_Hf": 0.29}}, "Si_O_Si_bridges": 45, "oxygens_on_one_Si": 6, "O_O_bonds": 0}, "structure_from_the_learned_potentials": {"cell_angstrom": [10.5, 10.5, 29.0], "elements": "O Si O Si O O O O O O Si O Si O O O O Si O Si O O O Si O O Si O O O O Si Si Si O O Si O Si O O O O O O O Si Si Si O Si O Si Si O Si O O O O Si O Si Si O O O O O O Si O O Hf O O O O O O O Hf O O Hf O O Hf Hf Hf Hf O O O O O Hf O O O O O Hf O Hf Hf Hf O Hf O Hf Hf O O O Hf O Hf Hf O O O O Hf O O O O O O Hf O O Hf O O Hf O O Hf Hf O O O O Sr V O V Sr O Sr Sr O O O O O O Sr O O Sr", "tags": "1000110001011011010110111001100111110001110011100010011110000100000001001121121222111222111222112121122121211221121121122122122221122211211222111111111111111111111", "positions_angstrom": [[0.844, 3.18, 10.178], [8.499, 0.38, 6.266], [6.005, 5.307, 7.858], [9.253, 5.872, 6.801], [6.501, 2.261, 11.86], [7.05, 3.596, 9.573], [2.183, 1.842, 8.047], [8.112, 10.235, 7.709], [0.698, 2.908, 6.126], [6.27, 9.009, 9.218], [9.8, 2.844, 6.974], [8.51, 6.094, 10.526], [0.971, 1.886, 9.185], [5.594, 0.103, 7.24], [2.808, 5.777, 10.902], [8.907, 2.45, 10.895], [1.512, 9.627, 7.716], [5.761, 8.392, 10.649], [10.091, 1.973, 8.31], [9.575, 6.859, 9.584], [4.561, 4.255, 9.814], [7.318, 10.379, 5.254], [6.768, 1.04, 9.574], [4.419, 5.536, 10.836], [4.862, 9.42, 11.448], [7.854, 5.862, 5.969], [1.434, 7.113, 5.952], [0.004, 9.826, 12.302], [2.56, 8.14, 9.695], [1.994, 0.681, 5.686], [9.397, 4.352, 7.34], [10.295, 8.334, 11.841], [1.047, 0.509, 11.901], [10.315, 3.077, 11.469], [9.269, 7.451, 12.725], [4.316, 1.533, 13.906], [5.011, 2.874, 6.051], [5.503, 6.865, 5.751], [4.252, 7.87, 5.759], [7.038, 8.008, 11.598], [0.554, 6.191, 9.727], [1.194, 0.646, 10.233], [9.069, 6.907, 8.065], [4.816, 9.271, 5.043], [9.801, 8.331, 10.275], [5.12, 6.886, 10.319], [5.828, 5.596, 13.567], [2.5, 8.381, 8.107], [2.096, 2.129, 6.442], [8.59, 2.023, 6.244], [1.785, 6.933, 10.464], [5.71, 4.23, 5.47], [5.738, 3.947, 8.735], [8.007, 6.765, 11.925], [7.326, 5.621, 12.822], [7.343, 2.3, 10.514], [10.215, 4.327, 12.431], [1.685, 7.072, 7.571], [0.053, 6.23, 5.833], [9.991, 10.393, 5.96], [1.025, 9.971, 6.185], [4.773, 5.15, 12.361], [6.66, 10.376, 8.422], [6.28, 5.552, 6.257], [3.852, 8.416, 7.226], [5.303, 1.534, 5.169], [3.381, 3.003, 6.017], [5.571, 2.79, 7.596], [1.128, 8.597, 5.357], [0.277, 1.832, 12.441], [5.718, 0.02, 5.617], [2.946, 6.941, 5.266], [6.101, 8.125, 18.809], [7.777, 0.573, 16.334], [6.429, 9.117, 22.137], [6.548, 0.268, 18.158], [1.084, 2.45, 19.961], [6.426, 3.87, 22.138], [4.678, 5.561, 20.277], [8.179, 3.544, 23.949], [8.179, 8.796, 23.95], [4.677, 4.985, 22.432], [1.305, 5.027, 20.286], [9.918, 4.403, 17.892], [1.218, 3.963, 18.608], [9.928, 9.118, 22.134], [1.185, 1.102, 23.897], [8.177, 10.233, 22.424], [4.574, 4.129, 18.877], [2.97, 1.452, 19.826], [8.048, 9.093, 18.792], [9.931, 1.144, 21.943], [4.679, 1.102, 23.896], [2.925, 3.872, 22.139], [6.359, 5.345, 18.056], [3.018, 0.21, 18.237], [4.679, 10.232, 22.425], [8.054, 10.493, 20.342], [1.176, 3.542, 23.957], [0.416, 1.706, 17.606], [9.902, 9.986, 18.63], [6.428, 6.395, 21.947], [2.927, 7.648, 23.529], [3.309, 8.225, 18.861], [2.927, 2.395, 23.524], [8.027, 3.866, 18.192], [9.928, 2.398, 23.525], [4.619, 2.688, 20.32], [1.432, 9.269, 18.574], [1.174, 8.795, 23.951], [1.178, 4.983, 22.432], [10.002, 1.13, 19.79], [7.857, 2.665, 16.498], [2.93, 1.148, 21.937], [1.087, 9.623, 16.581], [2.578, 6.589, 19.828], [4.674, 3.542, 23.953], [6.736, 6.398, 19.848], [4.716, 9.514, 18.209], [9.931, 3.867, 22.138], [8.171, 1.105, 23.894], [1.332, 10.451, 20.27], [1.184, 6.355, 23.901], [1.177, 10.234, 22.424], [7.861, 4.79, 20.166], [2.932, 6.398, 21.944], [2.926, 9.123, 22.142], [9.928, 6.394, 21.947], [8.18, 6.354, 23.902], [8.375, 2.266, 19.376], [6.377, 1.475, 19.842], [6.426, 1.145, 21.938], [4.679, 8.792, 23.95], [6.429, 7.646, 23.529], [3.056, 2.881, 18.28], [1.654, 1.323, 15.031], [9.928, 7.65, 23.526], [7.998, 9.052, 16.785], [8.41, 7.388, 19.583], [6.426, 2.397, 23.522], [8.18, 4.984, 22.429], [4.678, 6.352, 23.906], [4.77, 0.112, 20.193], [6.032, 2.853, 18.309], [0.946, 7.567, 19.362], [1.888, 5.11, 13.176], [0.585, 0.718, 16.194], [5.428, 7.036, 14.124], [2.785, 2.205, 13.819], [5.135, 2.644, 15.898], [6.628, 0.744, 14.867], [6.405, 7.198, 16.342], [7.934, 2.931, 13.791], [2.873, 5.333, 18.264], [2.878, 3.567, 14.84], [2.71, 2.996, 12.319], [2.468, 0.341, 12.583], [4.874, 9.084, 16.348], [1.231, 7.509, 11.896], [4.851, 9.55, 13.986], [6.046, 4.453, 14.665], [9.562, 0.67, 15.394], [4.333, 1.299, 11.226]]}, "structure_after_r2SCAN": {"cell_angstrom": [10.5, 10.5, 29.0], "elements": "O Si O Si O O O O O O Si O Si O O O O Si O Si O O O Si O O Si O O O O Si Si Si O O Si O Si O O O O O O O Si Si Si O Si O Si Si O Si O O O O Si O Si Si O O O O O O Si O O Hf O O O O O O O Hf O O Hf O O Hf Hf Hf Hf O O O O O Hf O O O O O Hf O Hf Hf Hf O Hf O Hf Hf O O O Hf O Hf Hf O O O O Hf O O O O O O Hf O O Hf O O Hf O O Hf Hf O O O O Sr V O V Sr O Sr Sr O O O O O O Sr O O Sr", "tags": "1000110001011011010110111001100111110001110011100010011110000100000001001121121222111222111222112121122121211221121121122122122221122211211222111111111111111111111", "positions_angstrom": [[0.907, 3.17, 10.169], [8.499, 0.38, 6.266], [6.005, 5.307, 7.858], [9.253, 5.872, 6.801], [6.609, 2.123, 11.916], [6.975, 3.606, 9.665], [2.183, 1.842, 8.047], [8.112, 10.235, 7.709], [0.698, 2.908, 6.126], [6.251, 9.016, 9.22], [9.8, 2.844, 6.974], [8.529, 6.074, 10.508], [0.97, 1.875, 9.184], [5.594, 0.103, 7.24], [2.826, 5.806, 10.995], [8.941, 2.551, 10.828], [1.512, 9.627, 7.716], [5.763, 8.365, 10.651], [10.091, 1.973, 8.31], [9.596, 6.852, 9.584], [4.477, 4.278, 9.705], [7.318, 10.379, 5.254], [6.808, 1.055, 9.55], [4.418, 5.495, 10.805], [4.848, 9.367, 11.463], [7.854, 5.862, 5.969], [1.434, 7.113, 5.952], [-0.092, 9.838, 12.303], [2.578, 8.125, 9.69], [1.994, 0.681, 5.686], [9.397, 4.352, 7.34], [10.272, 8.337, 11.844], [0.973, 0.496, 11.877], [10.356, 3.122, 11.45], [9.263, 7.427, 12.711], [4.203, 1.356, 13.966], [5.011, 2.874, 6.051], [5.503, 6.865, 5.751], [4.252, 7.87, 5.759], [7.055, 7.989, 11.572], [0.585, 6.202, 9.737], [1.099, 0.618, 10.209], [9.069, 6.907, 8.065], [4.816, 9.271, 5.043], [9.801, 8.325, 10.268], [5.133, 6.852, 10.322], [5.849, 5.398, 13.487], [2.5, 8.381, 8.107], [2.096, 2.129, 6.442], [8.59, 2.023, 6.244], [1.8, 6.945, 10.504], [5.71, 4.23, 5.47], [5.738, 3.947, 8.735], [8.012, 6.736, 11.909], [7.337, 5.594, 12.79], [7.375, 2.285, 10.536], [10.342, 4.378, 12.402], [1.685, 7.072, 7.571], [0.053, 6.23, 5.833], [9.991, 10.393, 5.96], [1.025, 9.971, 6.185], [4.857, 4.922, 12.24], [6.66, 10.376, 8.422], [6.28, 5.552, 6.257], [3.852, 8.416, 7.226], [5.303, 1.534, 5.169], [3.381, 3.003, 6.017], [5.571, 2.79, 7.596], [1.128, 8.597, 5.357], [0.207, 1.828, 12.414], [5.718, 0.02, 5.617], [2.946, 6.941, 5.266], [5.876, 7.776, 18.757], [7.602, 0.21, 16.331], [6.194, 8.784, 22.123], [6.337, -0.073, 18.132], [0.83, 2.108, 19.923], [6.192, 3.537, 22.124], [4.444, 5.234, 20.251], [7.944, 3.211, 23.935], [7.944, 8.463, 23.936], [4.442, 4.652, 22.418], [1.073, 4.714, 20.272], [9.706, 4.056, 17.857], [0.996, 3.655, 18.613], [9.693, 8.786, 22.12], [0.95, 0.769, 23.883], [7.942, 9.9, 22.41], [4.342, 3.78, 18.878], [2.732, 1.112, 19.81], [7.821, 8.759, 18.791], [9.696, 0.811, 21.929], [4.444, 0.769, 23.882], [2.69, 3.538, 22.125], [6.147, 5.005, 18.022], [2.789, -0.109, 18.205], [4.444, 9.899, 22.411], [7.815, 10.157, 20.322], [0.941, 3.209, 23.943], [0.203, 1.383, 17.505], [9.667, 9.684, 18.596], [6.193, 6.062, 21.933], [2.692, 7.315, 23.514], [3.096, 7.943, 18.934], [2.692, 2.062, 23.51], [7.818, 3.549, 18.223], [9.693, 2.065, 23.511], [4.389, 2.354, 20.313], [1.191, 8.959, 18.514], [0.938, 8.462, 23.937], [0.943, 4.65, 22.417], [9.762, 0.794, 19.813], [7.666, 2.315, 16.507], [2.695, 0.815, 21.923], [0.877, 9.362, 16.495], [2.345, 6.274, 19.794], [4.439, 3.209, 23.938], [6.482, 6.079, 19.837], [4.487, 9.192, 18.198], [9.696, 3.534, 22.124], [7.936, 0.772, 23.88], [1.094, 10.104, 20.238], [0.949, 6.022, 23.887], [0.942, 9.902, 22.41], [7.628, 4.474, 20.136], [2.698, 6.065, 21.93], [2.691, 8.79, 22.128], [9.692, 6.061, 21.933], [7.945, 6.021, 23.888], [8.158, 1.941, 19.386], [6.149, 1.134, 19.834], [6.191, 0.812, 21.924], [4.444, 8.459, 23.936], [6.194, 7.313, 23.515], [2.809, 2.556, 18.302], [1.471, 1.176, 14.971], [9.693, 7.317, 23.512], [7.8, 8.704, 16.764], [8.148, 7.11, 19.691], [6.191, 2.064, 23.508], [7.945, 4.651, 22.415], [4.443, 6.019, 23.892], [4.548, -0.215, 20.162], [5.823, 2.521, 18.312], [0.722, 7.198, 19.148], [1.956, 5.084, 13.308], [0.395, 0.461, 16.099], [5.272, 6.78, 14.056], [2.694, 2.097, 13.917], [5.173, 2.485, 15.858], [6.466, 0.405, 14.862], [6.168, 6.879, 16.323], [8.046, 2.524, 13.888], [2.645, 5.019, 18.242], [2.857, 3.428, 14.962], [2.657, 2.938, 12.441], [2.395, 0.271, 12.524], [4.604, 8.73, 16.337], [1.236, 7.565, 11.905], [4.657, 9.323, 14.005], [6.117, 4.242, 14.563], [9.356, 0.433, 15.299], [4.362, 1.269, 11.39]]}, "run_times": ["melt and quench of 2 cells with the learned potential PET-MAD, 64 runs (163 atoms): 2,560 to 5,248 s each on 4 vCPUs (AMD EPYC, Intel Xeon).", "r²SCAN relaxation, 128 runs (163 atoms): 107 to 1,574 s each on 16 vCPUs (AMD EPYC, Intel Xeon).", "HSE06 single point, 4 runs (163 atoms): 439 to 1,027 s each on 16 vCPUs (AMD EPYC, Intel Xeon)."]}